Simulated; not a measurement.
{"formula": "PbSnTeO6", "space_group": "P-31c", "property": "electric field gradients and quadrupole couplings", "method": {"name": "r²SCAN", "program": "dft", "known_error": "In our tests on 74 crystals, 83 quadrupole couplings of various elements lay typically 10% from the measured ones, and within 25% four times in five, though small ones can be far off."}, "notes": ["The gradients are for atoms at rest. Vzz is the tensor's principal value of largest size. A coupling is the size of eQVzz/h, for the isotope's tabulated quadrupole moment Q (Stone, IAEA, INDC(NDS)-0833, 2021).", "Spin–orbit coupling is left out, which can move the gradients at and beside Pb, Sn and Te. In our tests it moved some heavy elements' by next to nothing, and Bi's in Bi₂Se₃ by over half.", "We haven't compared a gradient at Pb with measurement, so the known error doesn't cover it.", "The remaining notes are on the crystal's structure and ground state.", "The gap in r²SCAN is typically 20 to 30% too narrow, by our tests.", "With spin–orbit coupling a gap in r²SCAN is usually too narrow, so it needn't be nearer the real one than the gap without."], "caution": "Some of these results are doubtful; see the notes after them.", "structure": {"cell": {"a": 5.348, "c": 10.741}, "sites": [["Pb", "2b", 0, 0, 0], ["Sn", "2c", "1/3", "2/3", 0.25], ["Te", "2d", "2/3", "1/3", 0.25], ["O", "12i", 0.0184, 0.3869, 0.6477]], "relaxed_in": "r²SCAN", "starting_structure": "a calculated one from the Alexandria database"}, "values": {"sites": {"Pb": {"Vzz_1e21_V_per_m2": -8.11, "asymmetry": 0.0}, "Sn": {"Vzz_1e21_V_per_m2": 6.21, "asymmetry": 0.0}, "Te": {"Vzz_1e21_V_per_m2": 3.25, "asymmetry": 0.0}, "O": {"Vzz_1e21_V_per_m2": 10.2, "asymmetry": 0.89, "Vzz_axis": "at 14° to its shortest bond (to Te)", "isotope": "17O", "quadrupole_coupling_size_MHz": 6.29, "highest_NQR_line_MHz": 1.69}}}, "ground_state": {"method": "r²SCAN", "program": "dft", "energy_above_hull_meV_per_atom": 0, "magnetic_order": "none"}, "notes_on_the_results": {"notes": ["By Löwdin's projections, O's p orbital along the axis of Vzz holds 1.50 electrons, and the two across it 1.77 each on average. These counts move charge from anions to cations, so they compare only between sites with like neighbours, and to about 0.03 electron. In our tests such counts followed large changes of a gradient, but not always those of about 10%.", "Where the asymmetry is near 1, Vzz's sign and axis say little."]}, "run_times": {"this_property": ["r²SCAN single point with electric field gradients (18 atoms, 196 k-points): 21 s on 4 vCPUs (Intel Xeon).", "r²SCAN single point (18 atoms, 196 k-points): 28 s on 4 vCPUs (Intel Xeon).", "Together these used 3.3 vCPU-minutes."]}}